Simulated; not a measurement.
{"material": "amorphous Si₈₇Ba₁₃ oxynitride with 55% N", "nominal_atomic_percent": {"Ba": 5.27, "N": 32.7, "O": 26.76, "Si": 35.27}, "how_its_cells_were_made": "The learned potential PET-MAD-S 1.6 cooled 6 melts of about 100 atoms (starting temperature 3700 to 4000 K) at 82 to 87 K/ps, with its pressure corrected to DFT's, to 45% of their starting temperature, and then to 300 K in a few ps. VASP, in r²SCAN+rVV10 without spin, then relaxed each glass's atoms and volume at 0 K. Springs kept the hot anions from pairing. So fast a quench leaves more disorder than a real glass has, and the composition may really crystallise or unmix.", "cell": "Number 6 of 6. One cell's values scatter about the glass's.", "atoms_in_the_cell": {"Ba": 6, "N": 34, "O": 27, "Si": 36}, "structure": {"method": "A learned potential's quench, last relaxed in r²SCAN+rVV10 by our DFT code.", "cubic_cell_side_angstrom": 11.399, "positions_angstrom": {"Ba": [[9.68, 0.68, 2.12], [0.61, 6.23, 8.68], [2.77, 7.22, 1.33], [9.0, 7.76, 2.52], [2.34, 1.35, 8.86], [5.33, 10.24, 3.54]], "N": [[10.36, 2.68, 0.78], [6.84, 2.1, 10.84], [4.98, 3.04, 1.35], [7.55, 3.33, 8.37], [2.55, 7.95, 9.97], [9.14, 4.52, 10.44], [5.09, 3.98, 6.81], [5.43, 7.73, 10.5], [8.59, 6.95, 5.55], [5.45, 10.74, 6.2], [11.23, 9.4, 6.76], [4.71, 9.05, 8.45], [4.22, 6.11, 8.69], [9.61, 5.06, 7.69], [9.83, 9.25, 4.75], [7.54, 6.34, 9.15], [7.51, 9.22, 9.23], [10.49, 0.25, 5.03], [10.04, 10.33, 9.24], [5.46, 10.72, 10.63], [1.07, 4.32, 1.54], [2.5, 5.47, 6.62], [7.57, 0.5, 9.16], [2.17, 7.26, 4.27], [5.0, 1.62, 8.82], [9.8, 5.31, 1.72], [3.03, 2.64, 2.84], [0.15, 0.7, 7.57], [5.62, 4.8, 10.66], [6.73, 1.78, 6.52], [8.33, 10.75, 6.87], [2.79, 5.11, 11.04], [1.31, 4.63, 4.23], [1.5, 10.01, 4.48]], "O": [[9.62, 7.87, 10.27], [0.41, 9.14, 11.01], [9.31, 8.05, 7.73], [2.69, 10.58, 10.91], [4.2, 9.37, 1.38], [9.44, 2.2, 6.49], [3.65, 8.85, 5.91], [7.61, 4.09, 5.71], [5.53, 3.62, 4.07], [0.49, 3.71, 10.23], [2.47, 2.41, 0.1], [7.68, 11.35, 4.6], [9.54, 9.9, 0.68], [0.42, 2.6, 5.7], [10.83, 3.04, 3.26], [10.96, 6.8, 6.14], [7.45, 4.01, 1.18], [5.99, 5.99, 5.05], [7.56, 6.4, 0.4], [3.41, 3.85, 8.76], [10.11, 4.63, 5.06], [3.56, 5.04, 2.84], [6.18, 8.12, 6.44], [4.04, 0.54, 1.23], [9.68, 2.11, 9.64], [1.35, 10.2, 8.83], [6.83, 8.22, 3.87]], "Si": [[2.02, 5.88, 5.13], [1.8, 9.4, 10.16], [11.32, 10.52, 8.06], [10.31, 3.24, 10.63], [4.11, 10.56, 0.33], [6.02, 0.8, 9.89], [5.75, 2.59, 7.7], [2.35, 8.72, 4.99], [6.22, 3.48, 0.26], [8.43, 10.56, 8.6], [6.47, 6.35, 10.53], [10.76, 3.93, 1.83], [4.01, 4.91, 9.95], [9.05, 10.7, 5.31], [1.7, 3.92, 11.39], [8.47, 4.9, 8.86], [8.58, 5.08, 0.62], [10.19, 9.38, 10.71], [11.33, 3.72, 4.65], [10.86, 1.41, 6.28], [8.46, 7.8, 9.06], [5.04, 9.24, 6.79], [3.79, 4.93, 7.5], [6.89, 0.12, 6.2], [9.62, 5.72, 6.16], [8.04, 2.88, 6.71], [2.12, 4.12, 2.84], [6.94, 7.34, 5.23], [0.0, 10.13, 5.19], [5.89, 9.25, 9.74], [4.5, 3.66, 2.86], [9.96, 8.17, 6.21], [8.06, 2.07, 9.58], [6.03, 4.43, 5.41], [4.07, 7.68, 9.3], [3.55, 2.07, 1.29]]}}, "density": {"method": "The volume that VASP's r²SCAN+rVV10 gave after the learned potential's quench.", "known_error": "It was 4% from the measured density (root mean square) in 45 oxide glasses and dense films.", "g_per_cm3": 3.08}, "thermal_conductivity": {"method": "Calculated by the harmonic theory of Allen and Feldman, in r²SCAN+rVV10 without spin, by our plane-wave PAW DFT code. That relaxed the cell's atoms again at its volume, to 0.003 eV/Å, and found its force constants by perturbation theory, at 500 eV and Γ. They were interpolated to 4×4×4 wavevectors, with the long-ranged forces of the Born charges. A mode's diffusivity sums its couplings to the others by the heat flux, and we gave that sum's delta function a Gaussian's standard deviation of 1.5 meV, which is four spacings of the lower half of the modes. The modes have Bose–Einstein statistics, and the structure is frozen at every temperature. Anharmonicity, the long free paths of sound waves, any electrons' heat and a film's interfaces are left out.", "known_error": "It usually reads low, and it failed its check on films. For about 55 bulk oxide glasses at room temperature, it gave a median 0.8 of the measured value, and 0.65 to 1.1 for eight in ten. About a quarter of those were measured as diffusivities, which we multiplied by our own heat capacities. For 19 oxide and nitride films the median was 0.8 too, but that range was 0.5 to 1.6, and it predicted the changes between one laboratory's films no better than assuming none. In–Zn and In–Ga–Zn oxides read 0.45 to 0.75, and no oxide of Hf or Zr could be checked. Other temperatures are nearly unchecked, and the cold values can be much lower still, as Si₃N₄'s was at 100 K.", "at_300_k_w_per_m_k": 0.779, "along_x_y_and_z_at_300_k_w_per_m_k": [0.887, 0.835, 0.616], "by_temperature_w_per_m_k": {"100 K": 0.33, "150 K": 0.495, "200 K": 0.618, "250 K": 0.709, "300 K": 0.779, "400 K": 0.875, "500 K": 0.935, "600 K": 0.973}}, "dielectric_response": {"method": "Perturbation theory in r²SCAN+rVV10 by our DFT code, on a shifted 2×2×2 mesh, with the ions' part from the harmonic modes at Γ. One soft mode can dominate that part in a cell.", "known_error": "These weren't themselves checked against measurements. In 356 oxide cells both constants were a median 2% above those of a method in VASP, whose static constant erred by about 25% against measured oxides. That one was 1.6 to 1.8 times too high for five of nine films with much La or Zr, and only 0.4 to 0.6 of the four highest measured constants, those of Nb₂O₅, SrTa₂O₆, LaLuO₃ and a bismuth borate.", "electronic_dielectric_constant": 3.07, "static_dielectric_constant": 8.21, "mean_born_charges_e": {"Ba": 2.71, "N": -2.21, "O": -1.89, "Si": 3.05}}, "run_times": ["r²SCAN+rVV10 relaxation, perturbation theory with a field and Allen–Feldman sums in our DFT code (103 atoms): 423 s on 16 vCPUs (AMD EPYC)."]}